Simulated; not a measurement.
{"formula": "Fr2YCuBr6", "space_group": "Fm-3m", "property": "electric field gradients and quadrupole couplings", "method": {"name": "r²SCAN+rVV10", "program": "dft", "known_error": "In our tests on 74 crystals, 83 quadrupole couplings of various elements lay typically 10% from the measured ones, and within 25% four times in five, though small ones can be far off."}, "notes": ["The gradients are for atoms at rest. Vzz is the tensor's principal value of largest size. A coupling is the size of eQVzz/h, for the isotope's tabulated quadrupole moment Q (Stone, IAEA, INDC(NDS)-0833, 2021).", "The values leave out spin–orbit coupling.", "The remaining notes are on the crystal's structure and ground state.", "Nearly all the compounds of Fr from which the hull is built are copies of like elements' compounds, so a missing competing phase is likelier than usual.", "r²SCAN binds monovalent Cu in halides too weakly against divalent Cu and the metal, by 0.3 to 0.5 eV for each Cu atom in our tests against measurement. So it makes the real CuCl, CuBr and CuI unstable, and halides with less Cu too stable.", "r²SCAN+rVV10 puts Cu's and Ag's filled d levels too high, so such a compound's gap is typically 1 to 2 eV too narrow, and can close."], "values": {"sites": {"Fr": {"Vzz_1e21_V_per_m2": 0.0}, "Y": {"Vzz_1e21_V_per_m2": 0.0}, "Cu": {"Vzz_1e21_V_per_m2": 0.0}, "Br": {"Vzz_1e21_V_per_m2": 15.4, "asymmetry": 0.0, "Vzz_axis": "along ⟨100⟩ (along its bonds to Cu and Y)", "isotope": "79Br", "quadrupole_coupling_size_MHz": 115, "highest_NQR_line_MHz": 57.6}}}, "structure": {"cell": {"a": 10.924}, "sites": [["Fr", "8c", 0.25, 0.25, 0.25], ["Y", "4a", 0, 0, 0], ["Cu", "4b", 0.5, 0.5, 0.5], ["Br", "24e", 0.2551, 0, 0]], "relaxed_in": "r²SCAN+rVV10", "starting_structure": "a guess, made by putting other elements into another crystal's structure, with its cell estimated from like compounds, by learned potentials and a fit to DFT's volumes"}, "ground_state": {"method": "r²SCAN+rVV10", "program": "dft", "energy_above_hull_meV_per_atom": 27, "magnetic_order": "none"}, "notes_on_the_results": {"notes": ["Among the atoms of Br, Vzz lies along 3 different directions.", "By Löwdin's projections, Br's p orbital along the axis of Vzz holds 1.76 electrons, and the two across it 1.90 each on average. These counts move charge from anions to cations, so they compare only between sites with like neighbours, and to about 0.03 electron. In our tests an imbalance of under 0.2 electron followed the gradient poorly."]}, "run_times": {"this_property": ["r²SCAN+rVV10 single point with electric field gradients (10 atoms, 5×5×5 k-mesh): 30 s on 4 vCPUs (Intel Xeon).", "r²SCAN+rVV10 single point (10 atoms, 5×5×5 k-mesh): 18 s on 4 vCPUs (Intel Xeon).", "Together these used 3.2 vCPU-minutes."]}}